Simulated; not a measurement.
{"material": "amorphous SiO₂/largely crystalline HfO₂ with an oxide layer of 75% Be and 25% Y", "family": "dipole layers between amorphous silica and largely crystalline hafnia", "design": {"dopant": "Be", "codopant": "Y", "share": 25}, "added_cations_1e14_per_cm2": {"Be": 5.44, "Y": 1.81}, "method": "Learned potentials made this structure. NEP89 quenched the two films, and PET-MAD relaxed them, and then, with every mass set to 25 u, melted the middle of the stack at 5000 K, held it at 3200 K for 4.5 ps, cooled it to 1400 K in 9 ps and then to 100 K, and relaxed it. r²SCAN at 500 eV (PAW, Γ point, dipole correction) then relaxed it for up to 12 steps, towards 0.12 eV/Å. Atoms tagged 0 stayed where the potentials put them, and those tagged 2 moved as one body. The undoped stacks' and crystalline oxides' values were calculated beforehand in the DFT code, with the same PAW files. A threshold shift is the vacuum step of a blank, which is the same stack with a layer of HfO₂, less this stack's.", "check_against_measurements": "This method missed its check: for six elements, differences between mean shifts were 0.32 V off, where 0.25 was allowed and predicting no change gives 0.44. That supports a large change's direction, and not its size. The other quantities are unchecked. No measured shift was compared for Be. Measured with Y alone, in other stacks: −0.14 V for 0.1 nm of its oxide, and −0.22 V for 0.7 nm (Zheng et al., IEEE Transactions on Electron Devices, 2022).", "limits": "There is no silicon channel, gate metal or fixed charge, and the layer was put at the interface by hand. The potentials have no explicit long-range electrostatics. PET-MAD's energies favour large dipoles more than r²SCAN's do, so it probably exaggerates differences between layers. The slab's free faces can set its gap. The melt's height is fixed by an assumed volume for each oxide, which the added thickness mostly repeats.", "note": "This is one small glass. Its step scatters from glass to glass by 0.6 to 1.2 V, depending on the layer, so only the mean of many is a prediction. A state's shares are as the DFT code divides it among the atoms, and another division would give other shares.", "zero_of_the_shifts": "The blank only adds HfO₂ to HfO₂, which should shift nothing, yet its vacuum step lies 0.26 ± 0.05 V from that of the stack with no layer, for an unknown cause. So the zero of these shifts is unsure by about that much, and those from the blank were mostly more negative than the measured ones. This layer's mean shift is negative from the blank and positive from the stack with no layer, so the calculation doesn't show which way it moves a threshold.", "threshold_shift_of_all_cells_V": {"mean": -0.084, "standard_error": 0.073, "cells": 128, "mean_from_the_stack_with_no_layer": 0.18}, "r2SCAN": {"vacuum_step_hafnia_less_silica_eV": -0.842, "slab_gap_eV": 4.377, "highest_filled_state_shares": {"Si": 0.0, "O": 0.94, "Hf": 0.05, "Y": 0.0, "Be": 0.0}, "lowest_empty_state_shares": {"Si": 0.0, "O": 0.41, "Hf": 0.58, "Y": 0.0, "Be": 0.01}, "threshold_shift_V": -1.25, "largest_force_left_eV_per_angstrom": 0.083, "dopants": {"Be": {"effective_coordination_number": 3.23, "oxygen_bond_angstrom": 1.587, "share_of_its_oxygens_on_Si": 0.38, "share_of_its_oxygens_on_Hf": 0.56}, "Y": {"effective_coordination_number": 5.28, "oxygen_bond_angstrom": 2.302, "share_of_its_oxygens_on_Si": 0.58, "share_of_its_oxygens_on_Hf": 0.5}}, "Si_O_Si_bridges": 43, "oxygens_on_one_Si": 10, "O_O_bonds": 0}, "structure_from_the_learned_potentials": {"cell_angstrom": [10.5, 10.5, 28.0], "elements": "Si O Si Si Si O O O O Si O O Si O O O O O Si O O Si O O Si Si O Si O Si O O O O Si O O Si O Si O O O Si Si O Si Si Si O Si O O O Si O O O O O O O O Si O O O O O Si O O O Hf Hf Hf Hf Hf Hf O Hf O Hf O O O O O Hf Hf O O O O Hf O O O Hf O O O O O Hf O O O O Hf Hf Hf Hf O O O O O O O O Hf O Hf O O O Hf O O O O Hf O O O O Hf O Hf O O Hf O Y O O Be Be Be O O Be Y O Be O O O O Be", "tags": "11110110001110111110001100100110001001000111100100111100011001000011011112122121111121212221122221111212121121221211221111211221112211222222122211111111111111111", "positions_angstrom": [[8.724, 0.969, 11.433], [7.279, 1.387, 12.044], [6.495, 8.108, 11.877], [2.696, 7.894, 9.419], [8.864, 7.868, 6.417], [9.955, 1.945, 11.861], [2.485, 7.395, 10.98], [5.533, 2.681, 6.755], [7.373, 4.471, 6.115], [2.384, 2.802, 8.97], [8.07, 2.953, 15.408], [9.271, 3.948, 10.36], [5.207, 4.451, 11.802], [10.433, 10.126, 8.645], [3.334, 9.393, 9.474], [8.648, 1.138, 9.824], [9.491, 7.838, 10.316], [3.183, 1.592, 9.703], [8.105, 7.488, 9.488], [9.747, 3.645, 5.466], [7.304, 3.575, 8.559], [9.928, 2.061, 5.846], [1.264, 5.44, 14.75], [7.977, 7.441, 12.435], [4.35, 5.27, 8.875], [6.373, 3.944, 7.265], [9.069, 9.939, 11.833], [0.784, 9.171, 7.633], [3.167, 4.187, 8.755], [0.114, 4.508, 13.996], [0.468, 4.304, 12.383], [6.188, 0.344, 5.736], [8.029, 0.079, 7.581], [1.421, 7.861, 8.319], [3.566, 6.821, 12.067], [2.064, 2.247, 7.507], [4.922, 0.519, 8.088], [5.649, 1.369, 11.969], [10.311, 8.581, 6.496], [8.949, 4.845, 6.247], [3.718, 6.763, 8.954], [10.282, 7.886, 13.045], [6.331, 9.254, 12.959], [8.497, 4.543, 9.104], [4.154, 0.314, 9.502], [1.906, 10.106, 6.95], [2.13, 1.106, 6.374], [0.024, 3.32, 11.169], [5.07, 1.144, 6.588], [5.334, 5.141, 7.606], [3.812, 0.74, 14.51], [2.52, 1.642, 14.424], [5.154, 0.351, 10.786], [7.819, 5.914, 9.622], [7.746, 10.481, 5.976], [3.649, 1.097, 5.79], [9.071, 6.394, 5.742], [5.219, 4.993, 10.246], [3.034, 7.212, 13.517], [9.815, 1.931, 7.475], [0.899, 1.515, 5.375], [5.002, 1.031, 13.424], [9.45, 4.824, 7.804], [9.256, 0.728, 8.414], [8.181, 7.773, 7.902], [7.981, 8.925, 5.536], [3.779, 5.179, 12.333], [5.088, 2.85, 11.63], [8.751, 1.072, 5.258], [9.308, 8.35, 11.849], [6.942, 8.324, 10.296], [1.16, 3.084, 10.023], [3.514, 9.636, 14.364], [6.983, 9.2, 22.312], [4.93, 7.471, 17.434], [8.733, 6.616, 21.214], [5.23, 1.364, 21.211], [3.127, 4.728, 18.631], [5.231, 6.614, 21.215], [6.285, 4.769, 12.984], [8.591, 7.413, 17.054], [5.503, 6.412, 19.03], [6.937, 4.877, 18.636], [1.384, 8.095, 15.329], [1.73, 10.495, 22.682], [8.961, 3.934, 18.41], [10.486, 5.207, 20.734], [1.831, 1.224, 19.084], [10.482, 9.203, 22.313], [1.731, 6.614, 21.218], [10.478, 10.457, 20.729], [7.162, 0.672, 16.939], [1.272, 3.816, 18.624], [3.48, 10.452, 20.727], [10.482, 3.95, 22.315], [6.983, 2.477, 20.923], [1.729, 2.801, 22.739], [10.436, 6.426, 16.929], [7.092, 4.504, 14.937], [3.044, 2.878, 17.35], [5.175, 9.107, 18.802], [8.733, 8.052, 22.74], [1.473, 10.355, 16.786], [5.231, 10.493, 22.684], [7.075, 10.04, 18.516], [10.483, 7.733, 20.923], [5.263, 3.93, 15.532], [8.63, 6.438, 19.001], [8.73, 10.493, 22.688], [3.36, 10.108, 18.669], [8.733, 1.365, 21.213], [3.482, 9.2, 22.312], [8.542, 2.246, 17.284], [1.731, 8.054, 22.742], [9.014, 7.891, 15.118], [7.315, 5.733, 16.696], [6.984, 10.45, 20.728], [3.481, 7.726, 20.926], [6.783, 8.477, 17.004], [3.527, 5.891, 17.049], [3.392, 8.721, 17.097], [5.0, 2.387, 17.292], [10.481, 2.485, 20.92], [0.759, 1.272, 15.301], [4.976, 3.973, 18.759], [6.983, 7.727, 20.924], [8.729, 5.243, 22.685], [0.195, 10.399, 18.559], [8.711, 1.014, 19.053], [5.128, 7.241, 15.366], [5.232, 2.801, 22.737], [3.478, 5.2, 20.732], [10.466, 5.309, 18.667], [5.028, 1.126, 18.896], [6.979, 5.201, 20.729], [3.481, 2.478, 20.924], [5.23, 5.242, 22.687], [3.48, 3.949, 22.315], [8.733, 2.801, 22.741], [1.729, 1.366, 21.209], [6.818, 3.125, 17.694], [5.232, 8.052, 22.738], [6.982, 3.949, 22.313], [1.731, 5.244, 22.694], [3.754, 5.468, 14.934], [5.09, 7.311, 11.776], [4.631, 0.786, 15.927], [0.862, 6.609, 15.696], [9.067, 6.943, 13.819], [1.625, 2.427, 18.045], [9.052, 9.12, 18.11], [9.165, 5.362, 14.106], [10.294, 8.767, 14.508], [5.858, 9.318, 15.016], [10.358, 10.292, 14.518], [2.002, 8.967, 16.5], [1.75, 6.247, 19.16], [0.119, 3.064, 14.679], [1.636, 9.156, 19.059], [0.092, 1.79, 17.226], [2.602, 8.409, 14.307]]}, "structure_after_r2SCAN": {"cell_angstrom": [10.5, 10.5, 28.0], "elements": "Si O Si Si Si O O O O Si O O Si O O O O O Si O O Si O O Si Si O Si O Si O O O O Si O O Si O Si O O O Si Si O Si Si Si O Si O O O Si O O O O O O O O Si O O O O O Si O O O Hf Hf Hf Hf Hf Hf O Hf O Hf O O O O O Hf Hf O O O O Hf O O O Hf O O O O O Hf O O O O Hf Hf Hf Hf O O O O O O O O Hf O Hf O O O Hf O O O O Hf O O O O Hf O Hf O O Hf O Y O O Be Be Be O O Be Y O Be O O O O Be", "tags": "11110110001110111110001100100110001001000111100100111100011001000011011112122121111121212221122221111212121121221211221111211221112211222222122211111111111111111", "positions_angstrom": [[8.669, 1.035, 11.406], [7.229, 1.479, 12.008], [6.385, 8.15, 11.772], [2.69, 7.902, 9.382], [8.864, 7.868, 6.417], [9.927, 1.973, 11.849], [2.374, 7.411, 10.905], [5.533, 2.681, 6.755], [7.373, 4.471, 6.115], [2.384, 2.802, 8.97], [7.875, 2.974, 15.068], [9.249, 3.952, 10.34], [5.13, 4.474, 11.735], [10.433, 10.126, 8.645], [3.339, 9.392, 9.454], [8.637, 1.199, 9.796], [9.419, 7.879, 10.245], [3.159, 1.578, 9.698], [8.035, 7.482, 9.46], [9.747, 3.645, 5.466], [7.304, 3.575, 8.559], [9.928, 2.061, 5.846], [1.103, 5.542, 14.624], [7.862, 7.484, 12.313], [4.35, 5.27, 8.875], [6.373, 3.944, 7.265], [8.954, 9.986, 11.743], [0.784, 9.171, 7.633], [3.167, 4.187, 8.755], [-0.038, 4.618, 13.874], [0.43, 4.375, 12.301], [6.188, 0.344, 5.736], [8.029, 0.079, 7.581], [1.421, 7.861, 8.319], [3.455, 6.856, 11.987], [2.064, 2.247, 7.507], [4.922, 0.519, 8.088], [5.602, 1.398, 11.941], [10.311, 8.581, 6.496], [8.949, 4.845, 6.247], [3.718, 6.763, 8.954], [10.171, 7.93, 12.934], [6.254, 9.344, 12.798], [8.484, 4.553, 9.094], [4.141, 0.316, 9.487], [1.906, 10.106, 6.95], [2.13, 1.106, 6.374], [0.008, 3.336, 11.134], [5.07, 1.144, 6.588], [5.334, 5.141, 7.606], [3.562, 0.761, 14.284], [2.304, 1.688, 14.042], [5.151, 0.379, 10.751], [7.783, 5.91, 9.607], [7.746, 10.481, 5.976], [3.649, 1.097, 5.79], [9.071, 6.394, 5.742], [5.239, 4.993, 10.202], [2.834, 7.226, 13.398], [9.815, 1.931, 7.475], [0.899, 1.515, 5.375], [4.929, 1.03, 13.384], [9.45, 4.824, 7.804], [9.256, 0.728, 8.414], [8.181, 7.773, 7.902], [7.981, 8.925, 5.536], [3.694, 5.214, 12.219], [4.994, 2.871, 11.633], [8.751, 1.072, 5.258], [9.202, 8.408, 11.755], [6.827, 8.316, 10.188], [1.145, 3.082, 10.0], [3.278, 9.684, 14.044], [6.688, 9.304, 21.978], [4.654, 7.57, 17.151], [8.438, 6.72, 20.88], [4.935, 1.468, 20.877], [2.829, 4.809, 18.344], [4.936, 6.718, 20.881], [6.236, 4.876, 12.829], [8.321, 7.528, 16.824], [5.23, 6.492, 18.721], [6.653, 4.95, 18.33], [1.119, 8.214, 15.133], [1.434, 10.599, 22.348], [8.671, 4.006, 18.08], [10.191, 5.312, 20.4], [1.557, 1.335, 18.771], [10.187, 9.307, 21.979], [1.436, 6.718, 20.884], [10.183, 10.561, 20.395], [6.859, 0.724, 16.557], [0.978, 3.887, 18.317], [3.184, 10.556, 20.393], [10.187, 4.055, 21.981], [6.688, 2.581, 20.589], [1.434, 2.905, 22.405], [10.154, 6.529, 16.664], [6.906, 4.555, 14.752], [2.746, 2.991, 17.007], [4.874, 9.211, 18.517], [8.438, 8.156, 22.406], [1.351, 10.537, 16.481], [4.936, 10.597, 22.35], [6.741, 10.179, 18.216], [10.188, 7.837, 20.589], [5.029, 3.952, 15.244], [8.351, 6.516, 18.705], [8.434, 10.598, 22.354], [3.1, 10.251, 18.304], [8.438, 1.469, 20.879], [3.187, 9.304, 21.978], [8.267, 2.309, 16.959], [1.436, 8.158, 22.408], [8.757, 8.019, 14.902], [7.056, 5.834, 16.429], [6.688, 10.554, 20.394], [3.186, 7.831, 20.592], [6.523, 8.575, 16.792], [3.254, 5.997, 16.796], [3.143, 8.807, 16.779], [4.715, 2.517, 16.958], [10.186, 2.589, 20.586], [0.566, 1.352, 15.024], [4.697, 4.051, 18.432], [6.687, 7.831, 20.59], [8.433, 5.347, 22.351], [-0.088, 10.501, 18.257], [8.376, 1.121, 18.724], [4.932, 7.332, 15.13], [4.936, 2.905, 22.403], [3.183, 5.304, 20.398], [10.174, 5.368, 18.355], [4.814, 1.223, 18.571], [6.684, 5.305, 20.395], [3.186, 2.582, 20.59], [4.934, 5.346, 22.353], [3.185, 4.053, 21.981], [8.438, 2.906, 22.407], [1.434, 1.47, 20.876], [6.55, 3.228, 17.313], [4.937, 8.156, 22.404], [6.687, 4.053, 21.979], [1.436, 5.348, 22.36], [3.518, 5.507, 14.748], [4.965, 7.376, 11.708], [4.226, 0.809, 15.78], [0.655, 6.725, 15.516], [8.882, 7.014, 13.668], [1.342, 2.514, 17.721], [8.794, 9.241, 17.826], [9.014, 5.452, 13.947], [10.085, 8.856, 14.347], [5.719, 9.479, 14.833], [10.09, 10.384, 14.323], [1.732, 9.081, 16.296], [1.459, 6.325, 18.831], [-0.06, 3.195, 14.579], [1.36, 9.25, 18.652], [-0.193, 1.837, 16.941], [2.376, 8.462, 14.12]]}, "run_times": ["melt and quench of 2 cells with the learned potential PET-MAD, 64 runs (161 atoms): 2,073 to 7,025 s each on 4 vCPUs (AMD EPYC, Intel Xeon).", "r²SCAN relaxation, 128 runs (161 atoms): 112 to 794 s each on 16 vCPUs (AMD EPYC, Intel Xeon).", "HSE06 single point, 4 runs (161 atoms): 350 to 705 s each on 16 vCPUs (AMD EPYC, Intel Xeon)."]}